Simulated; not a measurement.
{"formula": "Bi3GaO6", "space_group": "Cmc2_1", "property": "Raman spectrum", "method": {"name": "harmonic modes at Γ, from force constants, Born charges and Raman tensors by perturbation theory in r²SCAN, with Placzek's formula for a powder's areas at 532 nm and 300 K, off resonance", "program": "The DFT code, with our own scripts for the modes, their symmetries and their areas", "known_error": "In our tests on 40 insulators, half of 110 measured Raman lines were met within 1.4%, and nine in ten within 7%; none of those crystals had an imaginary mode at Γ."}, "notes": ["Strongest means of largest area. Widths aren't calculated, and a narrow line may stand taller.", "A mode whose frequency is imaginary or zero has no Raman strength.", "Only a few kinds of bond are examined in naming a mode's motion, so it may also stretch others.", "A negative frequency is an imaginary one.", "The vibrations are calculated without spin–orbit coupling, which can shift them with such heavy atoms.", "Stability away from Γ wasn't calculated.", "The remaining notes are on the crystal's structure and ground state.", "With spin–orbit coupling a gap in r²SCAN is usually too narrow, so it needn't be nearer the real one than the gap without."], "caution": "Some of these results are doubtful; see the notes after them.", "values": {"lines_allowed_by_symmetry": 57, "strongest_line_cm-1": null, "strongest_line_percent_of_area": null, "strongest_line_efficiency_1e-9_per_cm_per_sr": null, "total_efficiency_1e-9_per_cm_per_sr": null, "lines": [{"frequency_cm-1": -93, "symmetry": "B1", "area_percent_of_strongest": null, "kinetic_energy_and_motion": "O 71%, Bi 23%; stretches Bi–O"}, {"frequency_cm-1": 21, "symmetry": "A2", "area_percent_of_strongest": null, "kinetic_energy_and_motion": "Bi 88%"}, {"frequency_cm-1": 57, "symmetry": "A1", "area_percent_of_strongest": null, "kinetic_energy_and_motion": "Bi 81%"}, {"frequency_cm-1": 66, "symmetry": "B2", "area_percent_of_strongest": null, "kinetic_energy_and_motion": "Bi 98%"}, {"frequency_cm-1": 70, "symmetry": "A2", "area_percent_of_strongest": null, "kinetic_energy_and_motion": "Bi 92%"}, {"frequency_cm-1": 70, "symmetry": "B1", "area_percent_of_strongest": null, "kinetic_energy_and_motion": "Bi 82%"}, {"frequency_cm-1": 81, "symmetry": "A1", "area_percent_of_strongest": null, "kinetic_energy_and_motion": "Bi 86%"}, {"frequency_cm-1": 81, "symmetry": "B1", "area_percent_of_strongest": null, "kinetic_energy_and_motion": "Bi 80%"}, {"frequency_cm-1": 87, "symmetry": "A1", "area_percent_of_strongest": null, "kinetic_energy_and_motion": "Bi 47%, Ga 33%, O 20%"}, {"frequency_cm-1": 87, "symmetry": "A2", "area_percent_of_strongest": null, "kinetic_energy_and_motion": "Bi 86%"}, {"frequency_cm-1": 89, "symmetry": "B2", "area_percent_of_strongest": null, "kinetic_energy_and_motion": "Bi 85%"}, {"frequency_cm-1": 92, "symmetry": "B1", "area_percent_of_strongest": null, "kinetic_energy_and_motion": "O 64%, Bi 36%"}, {"frequency_cm-1": 99, "symmetry": "B2", "area_percent_of_strongest": null, "kinetic_energy_and_motion": "Ga 45%, Bi 30%, O 25%; shifts GaO₄ groups"}, {"frequency_cm-1": 102, "symmetry": "A2", "area_percent_of_strongest": null, "kinetic_energy_and_motion": "Bi 85%"}, {"frequency_cm-1": 110, "symmetry": "B2", "area_percent_of_strongest": null, "kinetic_energy_and_motion": "Bi 61%, O 27%"}, {"frequency_cm-1": 121, "symmetry": "A1", "area_percent_of_strongest": null, "kinetic_energy_and_motion": "Bi 73%, O 22%"}, {"frequency_cm-1": 142, "symmetry": "B2", "area_percent_of_strongest": null, "kinetic_energy_and_motion": "Bi 81%"}, {"frequency_cm-1": 142, "symmetry": "A2", "area_percent_of_strongest": null, "kinetic_energy_and_motion": "O 77%, Bi 16%; turns GaO₄ groups"}, {"frequency_cm-1": 152, "symmetry": "B1", "area_percent_of_strongest": null, "kinetic_energy_and_motion": "Bi 51%, O 45%"}, {"frequency_cm-1": 152, "symmetry": "A1", "area_percent_of_strongest": null, "kinetic_energy_and_motion": "Bi 75%, O 17%"}, {"frequency_cm-1": 162, "symmetry": "A2", "area_percent_of_strongest": null, "kinetic_energy_and_motion": "O 54%, Ga 30%, Bi 15%; shifts GaO₄ groups"}, {"frequency_cm-1": 174, "symmetry": "A1", "area_percent_of_strongest": null, "kinetic_energy_and_motion": "O 50%, Ga 31%, Bi 19%; shifts GaO₄ groups"}, {"frequency_cm-1": 184, "symmetry": "B1", "area_percent_of_strongest": null, "kinetic_energy_and_motion": "O 55%, Bi 31%"}, {"frequency_cm-1": 190, "symmetry": "B2", "area_percent_of_strongest": null, "kinetic_energy_and_motion": "O 67%, Bi 29%; stretches Bi–O"}, {"frequency_cm-1": 192, "symmetry": "A1", "area_percent_of_strongest": null, "kinetic_energy_and_motion": "O 69%, Ga 23%"}, {"frequency_cm-1": 207, "symmetry": "A2", "area_percent_of_strongest": null, "kinetic_energy_and_motion": "O 76%"}, {"frequency_cm-1": 216, "symmetry": "A2", "area_percent_of_strongest": null, "kinetic_energy_and_motion": "O 95%"}, {"frequency_cm-1": 219, "symmetry": "B2", "area_percent_of_strongest": null, "kinetic_energy_and_motion": "O 53%, Ga 33%"}, {"frequency_cm-1": 225, "symmetry": "A1", "area_percent_of_strongest": null, "kinetic_energy_and_motion": "O 87%"}, {"frequency_cm-1": 235, "symmetry": "B1", "area_percent_of_strongest": null, "kinetic_energy_and_motion": "O 90%; turns GaO₄ groups"}, {"frequency_cm-1": 237, "symmetry": "B2", "area_percent_of_strongest": null, "kinetic_energy_and_motion": "O 75%, Ga 18%; bends GaO₄ groups"}, {"frequency_cm-1": 250, "symmetry": "A1", "area_percent_of_strongest": null, "kinetic_energy_and_motion": "O 86%; stretches Bi–O"}, {"frequency_cm-1": 255, "symmetry": "A2", "area_percent_of_strongest": null, "kinetic_energy_and_motion": "O 90%; stretches Bi–O"}, {"frequency_cm-1": 265, "symmetry": "B2", "area_percent_of_strongest": null, "kinetic_energy_and_motion": "O 87%"}, {"frequency_cm-1": 272, "symmetry": "B1", "area_percent_of_strongest": null, "kinetic_energy_and_motion": "O 60%, Ga 37%; bends GaO₄ groups"}, {"frequency_cm-1": 273, "symmetry": "A1", "area_percent_of_strongest": null, "kinetic_energy_and_motion": "O 85%; stretches Bi–O"}, {"frequency_cm-1": 278, "symmetry": "B2", "area_percent_of_strongest": null, "kinetic_energy_and_motion": "O 77%, Ga 19%"}, {"frequency_cm-1": 310, "symmetry": "A1", "area_percent_of_strongest": null, "kinetic_energy_and_motion": "O 81%; stretches Bi–O"}, {"frequency_cm-1": 331, "symmetry": "B1", "area_percent_of_strongest": null, "kinetic_energy_and_motion": "O 97%; stretches Bi–O"}, {"frequency_cm-1": 348, "symmetry": "A2", "area_percent_of_strongest": null, "kinetic_energy_and_motion": "O 94%; bends GaO₄ groups"}, {"frequency_cm-1": 365, "symmetry": "A2", "area_percent_of_strongest": null, "kinetic_energy_and_motion": "O 97%; stretches Bi–O"}, {"frequency_cm-1": 385, "symmetry": "A1", "area_percent_of_strongest": null, "kinetic_energy_and_motion": "O 87%; bends GaO₄ groups"}, {"frequency_cm-1": 386, "symmetry": "B2", "area_percent_of_strongest": null, "kinetic_energy_and_motion": "O 92%; stretches Bi–O"}, {"frequency_cm-1": 415, "symmetry": "B1", "area_percent_of_strongest": null, "kinetic_energy_and_motion": "O 98%; bends GaO₄ groups"}, {"frequency_cm-1": 466, "symmetry": "B2", "area_percent_of_strongest": null, "kinetic_energy_and_motion": "O 96%; bends GaO₄ groups"}, {"frequency_cm-1": 492, "symmetry": "B1", "area_percent_of_strongest": null, "kinetic_energy_and_motion": "O 91%; stretches Bi–O"}, {"frequency_cm-1": 500, "symmetry": "A1", "area_percent_of_strongest": null, "kinetic_energy_and_motion": "O 86%; stretches Ga–O antisymmetrically"}, {"frequency_cm-1": 514, "symmetry": "A2", "area_percent_of_strongest": null, "kinetic_energy_and_motion": "O 95%; stretches Bi–O"}, {"frequency_cm-1": 521, "symmetry": "B2", "area_percent_of_strongest": null, "kinetic_energy_and_motion": "O 90%; stretches Ga–O antisymmetrically"}, {"frequency_cm-1": 556, "symmetry": "A1", "area_percent_of_strongest": null, "kinetic_energy_and_motion": "O 97%; stretches Bi–O"}, {"frequency_cm-1": 561, "symmetry": "B1", "area_percent_of_strongest": null, "kinetic_energy_and_motion": "O 93%; stretches Ga–O antisymmetrically"}, {"frequency_cm-1": 562, "symmetry": "A2", "area_percent_of_strongest": null, "kinetic_energy_and_motion": "O 88%; stretches Ga–O antisymmetrically"}, {"frequency_cm-1": 562, "symmetry": "B2", "area_percent_of_strongest": null, "kinetic_energy_and_motion": "O 93%; stretches Bi–O"}, {"frequency_cm-1": 621, "symmetry": "A1", "area_percent_of_strongest": null, "kinetic_energy_and_motion": "O 94%; stretches Ga–O"}, {"frequency_cm-1": 629, "symmetry": "B2", "area_percent_of_strongest": null, "kinetic_energy_and_motion": "O 85%; stretches Ga–O antisymmetrically"}, {"frequency_cm-1": 631, "symmetry": "A1", "area_percent_of_strongest": null, "kinetic_energy_and_motion": "O 88%; stretches Ga–O"}, {"frequency_cm-1": 634, "symmetry": "B2", "area_percent_of_strongest": null, "kinetic_energy_and_motion": "O 100%; stretches Ga–O symmetrically"}], "optical_modes_by_where_symmetry_allows_them": {"Raman": "13A2", "Raman and infrared": "16A1 + 12B1 + 16B2"}, "mean_electronic_permittivity": 5.62}, "structure": {"cell": {"a": 9.516, "b": 11.87, "c": 5.447}, "sites": [["Bi", "4a", 0, 0.1005, 0], ["Bi", "8b", 0.1917, 0.3828, -0.0135], ["Ga", "4a", 0, 0.3047, 0.5409], ["O", "4a", 0, 0.276, 0.2131], ["O", "4a", 0, 0.4395, 0.7151], ["O", "8b", 0.1494, 0.0334, 0.2598], ["O", "8b", 0.1634, 0.2492, 0.6943]], "relaxed_in": "r²SCAN", "starting_structure": "a calculated one from the Alexandria database"}, "ground_state": {"method": "r²SCAN", "program": "dft", "energy_above_hull_meV_per_atom": 58, "magnetic_order": "none"}, "notes_on_the_results": {"notes": ["Its lines under 50 cm⁻¹ aren't counted among the strongest, in the shares or in the efficiencies. They lie close to the laser's own line, and their areas go nearly as the inverse square of an unsure frequency. As calculated, and in percent of the strongest line above 50 cm⁻¹, the area is 37 at 21 cm⁻¹.", "By the unsettled areas, the line of largest area above 50 cm⁻¹, at 81 cm⁻¹ and of symmetry A1, has an efficiency of 758 × 10⁻⁹ per cm and steradian, and 20% of the area of all the transverse lines above 50 cm⁻¹. Together, they have 3854 × 10⁻⁹ per cm and steradian.", "No strongest line or area counts as a value, since the structure is unstable as calculated.", "In the vibration at 81 cm⁻¹, with the largest move of an atom taken as 0.1 Å, the first-order changes of length include −0.01 to +0.04 Å for Bi–O (2.16 to 2.54 Å long, and changing most at 2.39).", "For the three strongest lines above 50 cm⁻¹ by the unsettled areas, the sites with at least 15% of the kinetic energy are: Bi2 (45%) and Bi1 (42%) in the A1 line at 81 cm⁻¹; Bi2 (53%) and Bi1 (45%) in the B2 line at 66 cm⁻¹; Ga (33%), Bi2 (27%) and Bi1 (20%) in the A1 line at 87 cm⁻¹. An element's sites are numbered in the structure's order.", "An imaginary frequency means that in r²SCAN the crystal would distort along that vibration. Moving the atoms along the vibration at 93i cm⁻¹ would lower the space group to Cc.", "Polar modes are given at their transverse frequencies, with only the Raman area that is scattered within about 15 cm⁻¹ of those. Their longitudinal and oblique waves scatter at other frequencies, up to 680 cm⁻¹, and are left out of the lines, the total and the shares.", "The remaining notes are on the crystal's structure and ground state.", "Without spin–orbit coupling, a wide gap in r²SCAN of an oxide of Bi is typically within about 10% of the measured edge of absorption."]}, "run_times": {"this_property": ["r²SCAN DFPT Γ-point phonons, permittivity and Born charges with their ground state (20 atoms, 32 k-points, further k-points of its own for the field's response): 81 s on 16 vCPUs (Intel Xeon).", "r²SCAN DFPT Raman tensors and χ⁽²⁾ with their ground state (20 atoms, 12 k-points, 80-point k-mesh for the density and further k-points of its own for the field's response): 2.9 min on 16 vCPUs (AMD EPYC).", "Together these used 68 vCPU-minutes."]}}